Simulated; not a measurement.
{"formula": "NaBa4Sb3O12", "space_group": "Im-3m", "property": "the electronic and static permittivities, Born charges and optical vibrations at Γ", "method": {"name": "the dielectric response, starting from the crystal as relaxed in HSE06", "program": "our DFT code", "run_in": "HSE06", "as_run": ["Our DFT code calculated the response to a field and the vibrations at Γ by perturbation theory in HSE06, for the relaxed crystal. The force constants come from a coarser k-mesh than usual, and are corrected by the change that r²SCAN shows between the two."], "by_quantity": ["birefringence: HSE06, of the electrons alone, at long wavelengths; in size", "refractive index: HSE06, of the electrons alone, at long wavelengths"], "in_general": "Perturbation theory gives the electronic permittivity and, except in most magnets, the Born charges. Where it can't take the ground state's functional, another stands in. Harmonic vibrations give the ions' part. Against measurements, r²SCAN's electronic permittivity was typically 5% off (HSE06's 2%), at worst 31% high or 66% low, and the top frequency 3%. Across 120 crystals, r²SCAN's static permittivity was typically 4% off below 20, and 21% above. Our DFT code gives the electrons' response and force constants. A repeat uses VASP. Our own scripts take slopes where runs give only forces or Berry phases, impose symmetry and sum rules, find the modes, and apply Gonze and Lee's formulas."}, "notes": ["Our DFT code calculated the response to a field and the vibrations at Γ by perturbation theory in HSE06, for the relaxed crystal. The force constants come from a coarser k-mesh than usual, and are corrected by the change that r²SCAN shows between the two."], "values": {"electronic_permittivity": 3.79, "static_permittivity": 26.9, "refractive_index": 1.947, "birefringence": 0, "lowest_optical_vibration_at_Γ_in_cm⁻¹": 59, "highest_vibration_at_Γ_without_the_longitudinal_shift_in_cm⁻¹": 770, "highest_vibration_at_Γ_with_the_longitudinal_shift_in_cm⁻¹": 794}, "structure": {"cell": {"a": 8.288}, "sites": [["Na", "2a", 0, 0, 0], ["Ba", "8c", 0.25, 0.25, 0.25], ["Sb", "6b", 0, 0.5, 0.5], ["O", "12d", 0.25, 0, 0.5], ["O", "12e", 0.2733, 0, 0]], "relaxed_in": "HSE06", "starting_structure": "a measured one from the Crystallography Open Database"}, "notes_on_the_results": {"notes": ["Electronic permittivity ε∞, with the ions held: 3.79. Well below the gap and above the vibrations, the mean gives a refractive index of 1.947.", "Born charges in e, as means over directions: Na +1.23, Ba +2.75 (principal values +2.34, +2.96 and +2.96), Sb +4.89 (principal values +3.41, +5.64 and +5.64), O1 −2.47 (principal values −3.95, −1.74 and −1.74), O2 −2.01.", "Static permittivity, with the ions free and the cell held: 26.9. Of the 23.1 that the ions add to the mean, 8.30 comes from the vibration at 203 cm⁻¹ (kinetic energy 76% O and 23% Sb), 5.54 from that at 124 cm⁻¹ (59% Ba, 22% Sb and 17% O) and 4.21 from that at 89 cm⁻¹ (84% Ba). The polar vibrations' mean frequency, weighted by what each adds and taken over inverse squares, is 138 cm⁻¹.", "Optical vibrations at Γ, without the longitudinal shift, run from 59 to 770 cm⁻¹, and number 57. The lowest one's kinetic energy is 100% Ba, and the highest one's 84% O and 16% Sb. With the field that a long polar wave brings, the highest frequency in any direction is 794 cm⁻¹."]}, "run_times": {"this_calculation": ["Our DFT code, HSE06 DFPT Γ-point phonons with their ground state (20 atoms, 3×3×3 k-mesh): 11 min on 32 vCPUs (AMD EPYC).", "Our DFT code, r²SCAN DFPT Γ-point phonons with their ground state, 2 runs (20 atoms): 2.4 min (4×4×4 k-mesh) and 2.7 min (3×3×3 k-mesh) on 16 vCPUs.", "Our DFT code, HSE06 single point (20 atoms, 3×3×3 k-mesh): 17 s on 16 vCPUs (AMD EPYC).", "Our DFT code, HSE06 DFPT permittivity and Born charges with their ground state (20 atoms, 3×3×3 k-mesh): 3.7 min on 32 vCPUs (AMD EPYC).", "Together these used 9.2 vCPU-hours."]}}